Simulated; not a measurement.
{"formula": "BaMg3Ge2", "space_group": "C2/m", "property": "surface energy and work function", "of": {"face": "(0 0 1)", "terminations": ["Mg, with Ge at 0.79 Å beneath it as cut", "Mg, with Ba at 0.56 Å beneath it as cut"]}, "method": {"name": "r²SCAN on a slab", "program": "dft", "known_error": "In our r²SCAN tests, work functions were 0.2 eV too low on average and up to 0.7 (37 faces of 16 crystals), and five elements' mean surface energies within 21% of measurement; compounds' are untested."}, "notes": ["The surface stress is rough: in our test on one face of a metal, it went from 0.8 to 1.9 N/m with the mesh and the thickness.", "The cut breaks 12.2 Ba–Mg (3.63 to 3.90 Å), 12.2 Mg–Ge (2.72 to 3.04 Å), 12.2 Mg–Mg (3.01 to 3.16 Å) and 4.9 Ba–Ge (3.46 Å) bonds per nm², for the two new faces together.", "The slab's two sides differ, so its energy and stress are their means, and any pair of numbers is in the order of the terminations.", "The slab is bare and stoichiometric. A learned potential (PET-OMat) chose its cut and starting positions, from which r²SCAN relaxed it, with its middle held. A reconstruction may have been missed, and no other thickness was tried."], "structure": {"cell": {"a": 18.268, "b": 4.472, "c": 11.127, "beta": 103.4}, "sites": [["Ba", "2a", 0, 0, 0], ["Ba", "4i", 0.1543, 0, 0.7056], ["Mg", "2d", 0, 0.5, 0.5], ["Mg", "4i", 0.0449, 0, 0.3463], ["Mg", "4i", 0.2139, 0, 0.3923], ["Mg", "4i", 0.3218, 0, 0.0242], ["Mg", "4i", 0.3738, 0, 0.7848], ["Ge", "4i", 0.197, 0, 0.1336], ["Ge", "4i", 0.3545, 0, 0.5352], ["Ge", "4i", 0.4725, 0, 0.2194]], "relaxed_in": "r²SCAN", "starting_structure": "a calculated one from the Alexandria database", "slab": {"atoms": 18, "thickness_A": 10.8, "surface_cell": {"a": 4.47, "b": 9.4, "gamma": 103.8}}}, "values": {"mean_surface_energy_J_per_m2": 0.83, "work_function_eV": [3.95, 2.31], "mean_tensile_surface_stress_averaged_over_directions_N_per_m": 0.8, "outer_atoms_move_out_from_slab_middle_A": [{"Mg": -0.09}, {"Mg": -0.17}]}, "ground_state": {"method": "r²SCAN", "program": "dft", "energy_above_hull_meV_per_atom": 48, "magnetic_order": "none"}, "notes_on_the_results": {"notes": ["Another cut of this face gives 0.81 J/m², as the mean of its two sides."]}, "run_times": {"this_property": ["The learned potential PET-OMat, first guess at the structure, which DFT may not use (18 atoms): 9 s on 4 vCPUs (AMD EPYC).", "The learned potential PET-OMat, screening and relaxations of candidate slabs, 3 runs (at most 112 atoms): from 47 s (1 face) to 7.4 min (14 faces) on 16 vCPUs (AMD EPYC), summing to 9.1 min.", "r²SCAN relaxation in a fixed cell, 5 runs (cell with vacuum): from 65 s (18 atoms, 36 k-points, 4 steps) to 4.0 min (36 atoms, 36 k-points, 5 steps) on 16 vCPUs (Intel Xeon), summing to 11 min.", "r²SCAN single point, 9 runs: from 39 s (18 atoms, 78 k-points, cell with vacuum) to 2.4 min (36 atoms, 252 k-points) on 16 vCPUs (Intel Xeon), summing to 16 min.", "Together these used 9.7 vCPU-hours.", "These runs were for 5 cuts of its faces together."]}}